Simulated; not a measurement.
{"formula": "C10H16CaCuO10", "space_group": "P-1", "property": "electric field gradients and quadrupole couplings", "method": {"name": "r²SCAN+rVV10", "program": "dft", "known_error": "In our tests on 74 crystals, none a known magnet or with a U, 83 quadrupole couplings lay typically 10% from the measured ones, but small ones can be far off, and in four salts with nearly degenerate d orbitals Fe's Mössbauer splittings were mostly 1.6 to 3 times too large."}, "notes": ["The gradients are for atoms at rest. Vzz is the tensor's principal value of largest size. A coupling is the size of eQVzz/h, for the isotope's tabulated quadrupole moment Q (Stone, IAEA, INDC(NDS)-0833, 2021). A site's number counts its element's sites in the structure's order.", "The gradients are those of the magnetic state, whose order, uneven filling of the orbitals or slight distortion can give a site a gradient or an asymmetry that the structure's symmetry forbids. Where it makes a site's atoms differ, the largest is given. An NQR line leaves out the hyperfine field of that order, which would split it.", "Our tests had no ²H. Where water or a CH₃, NH₃ or NH₄ group turns, a measured coupling is an average, and can be far smaller.", "The remaining notes are on the crystal's structure and ground state.", "r²SCAN binds monovalent Cu in oxides too weakly against divalent Cu and the metal, by about 0.1 eV for each Cu atom in our test against measurement. So it makes Cu₂O unstable against CuO and Cu, though the real one is stable.", "Without a U, the gap in r²SCAN+rVV10 of a compound with moments on an open d shell can be several times too narrow.", "r²SCAN+rVV10 can choose the wrong magnetic order, or give one to a crystal that really has none."], "caution": "The crystal's structure or ground state is in some doubt; see the notes after the results.", "structure": {"cell": {"a": 8.713, "b": 9.526, "c": 9.571, "alpha": 79.26, "beta": 67.62, "gamma": 74.51}, "sites": [["Ca", "2i", -0.0031, 0.2461, 0.2441], ["Cu", "2i", 0.1818, 0.1179, 0.7903], ["H", "2i", 0.1388, 0.8889, 0.4194], ["H", "2i", 0.1504, 0.9732, 0.5364], ["H", "2i", 0.1562, 0.5048, 0.0401], ["H", "2i", 0.1645, 0.3811, 0.953], ["H", "2i", 0.2414, 0.5247, 0.3698], ["H", "2i", 0.1815, 0.7025, 0.2021], ["H", "2i", 0.4254, 0.3996, 0.2717], ["H", "2i", 0.4367, 0.5117, 0.3933], ["H", "2i", 0.3792, 0.6154, 0.0767], ["H", "2i", 0.3724, 0.737, 0.1993], ["H", "2i", 0.4586, 0.1497, 0.6197], ["H", "2i", 0.4828, 0.9542, 0.8207], ["H", "2i", 0.4512, 0.1269, 0.023], ["H", "2i", 0.4467, 0.238, 0.1515], ["H", "2i", 0.4564, 0.8315, 0.5805], ["H", "2i", 0.4325, 0.7093, 0.4779], ["C", "2i", 0.2036, 0.2433, 0.491], ["C", "2i", 0.217, 0.4063, 0.659], ["C", "2i", 0.2131, 0.8146, 0.9073], ["C", "2i", 0.2071, 0.9866, 0.08], ["C", "2i", 0.3146, 0.3338, 0.5103], ["C", "2i", 0.3566, 0.4497, 0.378], ["C", "2i", 0.3004, 0.8432, 0.0076], ["C", "2i", 0.3087, 0.7166, 0.129], ["C", "2i", 0.4799, 0.2293, 0.5196], ["C", "2i", 0.482, 0.8603, 0.9059], ["O", "2i", 0.1446, 0.8768, 0.5202], ["O", "2i", 0.1601, 0.4007, 0.0514], ["O", "2i", 0.1644, 0.2685, 0.3763], ["O", "2i", 0.1757, 0.6946, 0.9214], ["O", "2i", 0.1718, 0.1037, -0.0039], ["O", "2i", 0.1696, 0.3227, 0.7827], ["O", "2i", 0.1592, 0.1398, 0.5951], ["O", "2i", 0.1881, 0.5406, 0.6572], ["O", "2i", 0.1819, 0.9144, 0.8047], ["O", "2i", 0.1707, 0.9926, 0.2176]], "relaxed_in": "r²SCAN+rVV10", "starting_structure": "a measured one from the Crystallography Open Database"}, "values": {"sites": {"Ca": {"Vzz_1e21_V_per_m2": -2.15, "asymmetry": 0.22, "isotope": "43Ca", "quadrupole_coupling_size_MHz": 2.13, "highest_NQR_line_MHz": 0.453}, "Cu": {"Vzz_1e21_V_per_m2": -4.42, "asymmetry": 0.28, "Vzz_axis": "at 87° to its shortest bond (to O)", "isotope": "63Cu", "quadrupole_coupling_size_MHz": 23.5, "highest_NQR_line_MHz": 11.9}, "H1": {"Vzz_1e21_V_per_m2": 3.96, "asymmetry": 0.12, "isotope": "2H", "quadrupole_coupling_size_MHz": 0.274, "highest_NQR_line_MHz": 0.213}, "H2": {"Vzz_1e21_V_per_m2": 3.58, "asymmetry": 0.14, "isotope": "2H", "quadrupole_coupling_size_MHz": 0.247, "highest_NQR_line_MHz": 0.194}, "H3": {"Vzz_1e21_V_per_m2": 3.95, "asymmetry": 0.12, "isotope": "2H", "quadrupole_coupling_size_MHz": 0.273, "highest_NQR_line_MHz": 0.213}, "H4": {"Vzz_1e21_V_per_m2": 3.54, "asymmetry": 0.14, "isotope": "2H", "quadrupole_coupling_size_MHz": 0.245, "highest_NQR_line_MHz": 0.192}, "H5": {"Vzz_1e21_V_per_m2": 2.88, "asymmetry": 0.05, "isotope": "2H", "quadrupole_coupling_size_MHz": 0.199, "highest_NQR_line_MHz": 0.152}, "H6": {"Vzz_1e21_V_per_m2": 2.8, "asymmetry": 0.05, "isotope": "2H", "quadrupole_coupling_size_MHz": 0.194, "highest_NQR_line_MHz": 0.148}, "H7": {"Vzz_1e21_V_per_m2": 2.88, "asymmetry": 0.04, "isotope": "2H", "quadrupole_coupling_size_MHz": 0.199, "highest_NQR_line_MHz": 0.151}, "H8": {"Vzz_1e21_V_per_m2": 2.86, "asymmetry": 0.04, "isotope": "2H", "quadrupole_coupling_size_MHz": 0.198, "highest_NQR_line_MHz": 0.15}, "H9": {"Vzz_1e21_V_per_m2": 2.82, "asymmetry": 0.04, "isotope": "2H", "quadrupole_coupling_size_MHz": 0.195, "highest_NQR_line_MHz": 0.148}, "H10": {"Vzz_1e21_V_per_m2": 2.82, "asymmetry": 0.04, "isotope": "2H", "quadrupole_coupling_size_MHz": 0.195, "highest_NQR_line_MHz": 0.148}, "H11": {"Vzz_1e21_V_per_m2": 2.83, "asymmetry": 0.05, "isotope": "2H", "quadrupole_coupling_size_MHz": 0.195, "highest_NQR_line_MHz": 0.149}, "H12": {"Vzz_1e21_V_per_m2": 2.82, "asymmetry": 0.03, "isotope": "2H", "quadrupole_coupling_size_MHz": 0.195, "highest_NQR_line_MHz": 0.148}, "H13": {"Vzz_1e21_V_per_m2": 2.8, "asymmetry": 0.04, "isotope": "2H", "quadrupole_coupling_size_MHz": 0.194, "highest_NQR_line_MHz": 0.147}, "H14": {"Vzz_1e21_V_per_m2": 2.8, "asymmetry": 0.04, "isotope": "2H", "quadrupole_coupling_size_MHz": 0.193, "highest_NQR_line_MHz": 0.147}, "H15": {"Vzz_1e21_V_per_m2": 2.78, "asymmetry": 0.04, "isotope": "2H", "quadrupole_coupling_size_MHz": 0.192, "highest_NQR_line_MHz": 0.146}, "H16": {"Vzz_1e21_V_per_m2": 2.78, "asymmetry": 0.02, "isotope": "2H", "quadrupole_coupling_size_MHz": 0.192, "highest_NQR_line_MHz": 0.145}, "C1": {"Vzz_1e21_V_per_m2": 3.89, "asymmetry": 0.51}, "C2": {"Vzz_1e21_V_per_m2": 3.88, "asymmetry": 0.5}, "C3": {"Vzz_1e21_V_per_m2": 3.85, "asymmetry": 0.5}, "C4": {"Vzz_1e21_V_per_m2": 3.87, "asymmetry": 0.49}, "C5": {"Vzz_1e21_V_per_m2": -0.71, "asymmetry": 0.16}, "C6": {"Vzz_1e21_V_per_m2": 0.92, "asymmetry": 0.13}, "C7": {"Vzz_1e21_V_per_m2": -0.71, "asymmetry": 0.15}, "C8": {"Vzz_1e21_V_per_m2": 0.94, "asymmetry": 0.25}, "C9": {"Vzz_1e21_V_per_m2": 1.31, "asymmetry": 0.45}, "C10": {"Vzz_1e21_V_per_m2": 1.5, "asymmetry": 0.27}, "O1": {"Vzz_1e21_V_per_m2": -14.6, "asymmetry": 0.76, "isotope": "17O", "quadrupole_coupling_size_MHz": 9.06, "highest_NQR_line_MHz": 2.49}, "O2": {"Vzz_1e21_V_per_m2": -14.1, "asymmetry": 0.78, "isotope": "17O", "quadrupole_coupling_size_MHz": 8.75, "highest_NQR_line_MHz": 2.4}, "O3": {"Vzz_1e21_V_per_m2": -14.3, "asymmetry": 0.31, "isotope": "17O", "quadrupole_coupling_size_MHz": 8.85, "highest_NQR_line_MHz": 2.61}, "O4": {"Vzz_1e21_V_per_m2": -13.2, "asymmetry": 0.33, "isotope": "17O", "quadrupole_coupling_size_MHz": 8.15, "highest_NQR_line_MHz": 2.39}, "O5": {"Vzz_1e21_V_per_m2": 10.5, "asymmetry": 0.58, "isotope": "17O", "quadrupole_coupling_size_MHz": 6.49, "highest_NQR_line_MHz": 1.84}, "O6": {"Vzz_1e21_V_per_m2": 10.4, "asymmetry": 0.6, "isotope": "17O", "quadrupole_coupling_size_MHz": 6.41, "highest_NQR_line_MHz": 1.81}, "O7": {"Vzz_1e21_V_per_m2": 10.5, "asymmetry": 0.62, "isotope": "17O", "quadrupole_coupling_size_MHz": 6.48, "highest_NQR_line_MHz": 1.83}, "O8": {"Vzz_1e21_V_per_m2": -14.3, "asymmetry": 0.31, "isotope": "17O", "quadrupole_coupling_size_MHz": 8.85, "highest_NQR_line_MHz": 2.61}, "O9": {"Vzz_1e21_V_per_m2": 10.6, "asymmetry": 0.58, "isotope": "17O", "quadrupole_coupling_size_MHz": 6.58, "highest_NQR_line_MHz": 1.86}, "O10": {"Vzz_1e21_V_per_m2": -13.1, "asymmetry": 0.35, "isotope": "17O", "quadrupole_coupling_size_MHz": 8.09, "highest_NQR_line_MHz": 2.37}}}, "ground_state": {"method": "r²SCAN+rVV10", "program": "dft", "energy_above_hull_meV_per_atom": 120, "magnetic_order": "ferromagnetic", "kind_of_order_is_decided_in_this_method": false}, "notes_on_the_results": {"notes": ["By Löwdin's projections, Cu's d orbitals hold 9.29 electrons, and dxy + dx²−y² − (dxz + dyz)/2 − dz² is −0.56, with z along the axis of Vzz. These counts move charge from anions to cations, so they compare only between sites with like neighbours, and to about 0.03 electron. A positive imbalance makes Vzz more positive, but uneven p orbitals, which aren't counted, often outweigh it.", "The remaining notes are on the crystal's structure and ground state.", "The crystal's relaxation moved far from the starting structure.", "Its volume ends 6% smaller than in the measured structure from which it began. The calculation leaves out thermal and zero-point expansion.", "The magnetic order is undecided, since the lowest states are too close to rank with confidence."]}, "run_times": {"this_property": ["r²SCAN+rVV10 single point with electric field gradients (76 atoms, 75 k-points, spin-polarised): 2.2 min on 16 vCPUs (AMD EPYC).", "r²SCAN+rVV10 single point (76 atoms, 75 k-points, spin-polarised): 2.7 min on 16 vCPUs (AMD EPYC).", "Together these used 78 vCPU-minutes."]}}